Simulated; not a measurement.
{"formula": "LiInS2", "space_group": "Pna2_1", "property": "relaxed structure and ground state", "method": {"name": "AM05", "program": "VASP 6.6.1", "in_general": "The crystal is relaxed with density functional theory in VASP, a plane-wave PAW code, using AM05, a GGA functional, with spin. DFT starts from a learned potential's guess (PET-MAD or PET-OMat) where that lies near the starting structure, and from the starting structure too where the guess goes far. A few collinear magnetic orders are tried wherever a moment survives, and the relaxation keeps the starting symmetry unless such an order lowers it. All this is at 0 K, for perfectly ordered crystals, without zero-point energy, spin–orbit coupling, a Hubbard U or long-range dispersion forces. VASP gives the energies, forces and stresses, and our own optimiser moves the atoms and the cell, with the stress corrected for the finite cutoff."}, "structure": {"cell": {"a": 6.93, "b": 8.107, "c": 6.521}, "sites": [["Li", "4a", 0.0861, 0.1239, 0], ["In", "4a", 0.0801, 0.6258, 0.002], ["S", "4a", 0.0797, 0.6276, 0.3814], ["S", "4a", 0.0841, 0.1237, 0.3761]], "relaxed_in": "AM05", "starting_structure": "a measured one from the Crystallography Open Database", "before_relaxation": {"space_group": "Pna2_1", "cell": {"a": 6.887, "b": 8.05, "c": 6.474}, "sites": [["Li", "4a", 0.0912, 0.1121, 0], ["In", "4a", 0.0805, 0.6256, 0.0119], ["S", "4a", 0.0802, 0.6296, 0.3923], ["S", "4a", 0.0842, 0.1263, 0.3862]]}}, "values": {"volume_Å3_per_atom": 22.9, "density_g_per_cm3": 3.37, "band_gap_eV": 2.32, "least_direct_gap_eV": 2.32, "magnetic_order": "none"}, "measured": ["Measured at an unlisted temperature: a = 6.887 Å, b = 8.050 Å and c = 6.474 Å (Doklady Akademii Nauk SSSR 280, 398, 1985; COD 1508502). The relaxed volume is 2.1% larger. In the measured cell, the relaxed fractional coordinates put every atom within 0.12 Å of its measured place."], "notes_on_the_results": {"notes": ["Relaxed LiInS₂: space group Pna2_1, 16 atoms in the primitive cell, 22.90 Å³ per atom, 3.37 g/cm³", "Neighbours: Li has 4 S (2 at 2.44, 1 at 2.45 and 1 at 2.46 Å) [LiS₄ tetrahedron]. In has 4 S (1 at 2.46 and 3 at 2.47 Å) [InS₄ tetrahedron]. S1 has 2 Li at 2.44 Å and 2 In at 2.46 and 2.47 Å. S2 has 2 Li at 2.45 and 2.46 Å and 2 In at 2.47 Å. The shortest Li–In distance is 3.98 Å.", "Elemental S couldn't be calculated in AM05, so there is no formation energy.", "Magnetism: no moments survive from a start with parallel spins.", "Band gap (AM05): 2.32 eV, direct, at Γ."]}, "run_times": {"this_calculation": ["VASP, AM05 single point, 2 runs (16 atoms): 92 s (3×3×3 k-mesh, spin-polarised, light settings) and 1.7 min (72 k-points) on 32 vCPUs (AMD EPYC).", "The learned potential PET-OMat, finite-difference Hessian to precondition DFT's relaxation (16 atoms): 9 s on 4 vCPUs (Intel Xeon).", "VASP, AM05 relaxation (16 atoms, 3×3×3 k-mesh, 3 steps): 1.9 min on 32 vCPUs (AMD EPYC).", "VASP, AM05 single point with band energies (16 atoms, 36 k-points, bands at 70 k-points): 2.0 min on 32 vCPUs (AMD EPYC).", "Together these used 3.8 vCPU-hours."]}}